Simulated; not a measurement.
{"formula": "SrCu2Sb2", "space_group": "P4/nmm", "property": "Seebeck coefficient against doping and temperature", "of": {"carriers": "holes"}, "method": {"name": "Boltzmann equation at a constant relaxation time, on HSE06's bands with spin–orbit coupling, as our own script fitted them to its levels and r²SCAN's", "program": "The DFT code and BoltzTraP2 26.3.1", "known_error": "In our tests on five undoped semimetals at 300 K, it had the wrong sign in two, and missed the measured coefficients by 8 to 79 μV/K, while it gave another, Fe₂VAl, a false gap of about 1 eV. In later tests with the DFT code on ScAs and WSi₂, whose bands overlap by over 1 eV, it had the right signs, and missed their small coefficients by up to 7 μV/K. Our only test on a doped crystal whose bands overlap by over 0.1 eV in r²SCAN was Cu₃SbSe₄, which is really a semiconductor, and there it missed measured coefficients by up to 370 μV/K."}, "notes": ["Each mass is that of one parabolic band with as many holes and the same conductivity or Seebeck coefficient. Those are of the holes alone, and count the undoped crystal's own among them.", "The values without an axis are for grains of all orientations side by side.", "While one sign of carrier conducts, the coefficient depends on how the relaxation time changes with energy, and not on its length. The second set of values has scattering in proportion to the density of states, which in doped crystals missed measurements by more, nearly always falling short, and sometimes had the wrong sign. Among undoped semimetals it had the measured sign in CoSi, NbP, NbAs, TaAs and ScAs, but on r²SCAN's bands not in Fe₂VAl.", "Doping only moves the Fermi level in the static crystal's bands, which is crude at 10²¹ per cm³. Phonon drag and polarons are left out, and whether the crystal can be so doped or so heated isn't calculated."], "caution": "Some of these results are doubtful; see the notes after them.", "structure": {"origin_choice": 2, "cell": {"a": 4.557, "c": 10.802}, "sites": [["Sr", "2c", 0.25, 0.25, 0.2372], ["Cu", "2a", 0.75, 0.25, 0], ["Cu", "2c", 0.25, 0.25, 0.6328], ["Sb", "2b", 0.75, 0.25, 0.5], ["Sb", "2c", 0.25, 0.25, 0.8707]], "relaxed_in": "r²SCAN", "starting_structure": "a calculated one from the Materials Project"}, "values": {"seebeck_coefficient_microvolt_per_K": null}, "ground_state": {"method": "r²SCAN", "program": "dft", "energy_above_hull_meV_per_atom": 0, "magnetic_order": "none"}, "notes_on_the_results": {"notes": ["The fit to HSE06's levels misses by more than our check allows. The interpolation misses further points by about 17 meV, which is more than our check allows. So the figures are only a guide, and aren't counted as this crystal's values.", "The bands are r²SCAN's, corrected by a fit to HSE06's own levels at 60 k-points. Near the edges the fit misses a point that is left out of it by about 76 meV, on average.", "The bands have an overlap of 1.55 eV, against an overlap of 1.28 eV in r²SCAN with spin–orbit coupling. A narrow gap or an overlap can change much with the method, and these results with it. HSE06 was made self-consistent on a thin k-mesh, which can widen a narrow gap by about 0.05 eV.", "Within 0.3 eV of their top, the valence bands have maxima at Z (one valley) and at a point near k = (0.07, 0.07, 0) (4 valleys, 0.13 eV lower). Here k is in the reciprocal axes of the conventional cell. Near the valence band's top the fit misses one of HSE06's own levels by 227 meV, so a valley there may be only the fit's, and the holes' masses and coefficients may be well off. Valleys with a barrier of under 15 meV between them count as one.", "BoltzTraP2 interpolated the bands from 655 k-points that symmetry leaves distinct, and misses further points in and around the overlap by about 17 meV.", "If the real crystal has a gap, even HSE06 may leave it too narrow or closed, since the structure was relaxed without one, which can move the bonds that set it.", "The undoped crystal's own electrons and holes change the coefficient by 10 μV/K or more up to 10²¹ per cm³ at 300 K, up to 10²¹ at 600 K and up to 10²¹ at 900 K, and the second set's often at heavier doping and lower temperature too. Those values, of which some even have their sign reversed, hang on the overlap, and on giving electrons and holes the same relaxation time.", "The undoped values hang on the overlap, and the coefficient above all on the assumption that electrons and holes have the same relaxation time.", "No doping that was calculated gives the coefficient the carriers' own sign, so they have no power factor.", "The remaining notes are on the crystal's structure and ground state.", "Learned potentials relaxed some other structures of this formula and put them higher, and DFT didn't calculate them, so one may still be lower."]}, "run_times": {"this_property": ["r²SCAN+SOC single point with band energies, 12 runs (10 atoms, 256 k-points): from 18 s (bands at 6 k-points) to 55 s (bands at 85 k-points) on 16 vCPUs (AMD EPYC), summing to 7.7 min.", "Gaussian-process model of a hybrid's correction to the bands, 5 runs: 1 to 2 s each on 4 vCPUs (AMD EPYC), summing to 9 s.", "HSE06+SOC single point with band energies, 4 runs (10 atoms, 16 k-points, light settings): from 9.9 min (bands at 12 k-points) to 16 min (bands at 18 k-points) on 16 vCPUs (AMD EPYC), summing to 49 min.", "BoltzTraP2, band interpolation and Boltzmann transport (10 atoms, 11 bands, 655 irreducible k-points): 16 s on 4 vCPUs (AMD EPYC).", "BoltzTraP2, band interpolation and search for valleys (10 atoms, 11 bands, 655 irreducible k-points): 13 s on 4 vCPUs (AMD EPYC).", "Together these used 15 vCPU-hours."]}}